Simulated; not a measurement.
{"formula": "Ba2NiAuAs2", "space_group": "P-6m2", "property": "Bader charges", "method": {"name": "r²SCAN+rVV10, with Bader's analysis of the density", "program": "our DFT code", "known_error": "In our tests on over 100 crystals, our DFT code's and VASP's mean charges of an element differed by 0.01 e in the median, and by about 0.3 e at most, in perchlorates, where our DFT code's match a calculation with all the electrons."}, "notes": ["Sites are numbered by element in the order of the structure's list, and are given only where an element's atoms differ by 0.05 e or more.", "A Bader charge is not an oxidation state: in a salt it's usually smaller, and in an alloy it also counts how the atoms share the space.", "Our own script averages the atoms' charges, and gives any maximum of the density on a bond between two like atoms of a non-metal or metalloid to those atoms.", "Electrons between the atoms, as in an electride, count as an atom's unless the density has a maximum there.", "The values leave out spin–orbit coupling."], "structure": {"cell": {"a": 4.342, "c": 9.388}, "sites": [["Ba", "2g", 0, 0, 0.2383], ["Ni", "1c", "1/3", "2/3", 0], ["Au", "1f", "2/3", "1/3", 0.5], ["As", "1d", "1/3", "2/3", 0.5], ["As", "1e", "2/3", "1/3", 0]], "relaxed_in": "r²SCAN+rVV10", "starting_structure": "a calculated one from the Open Quantum Materials Database"}, "values": {"mean_charges_e": {"Ba": 1.3, "Ni": -0.23, "Au": -0.63, "As": -0.87}, "charges_of_unlike_sites_e": {"As1": -0.59, "As2": -1.16}, "mean_basin_volumes_Å3": {"Ba": 26.5, "Ni": 19.2, "Au": 26.7, "As": 27.2}}, "ground_state": {"method": "r²SCAN+rVV10", "program": "our DFT code", "energy_above_hull_meV_per_atom": 79, "magnetic_order": "none"}, "run_times": {"this_property": ["Our DFT code, r²SCAN+rVV10 single point with Bader charges (6 atoms, 864 k-points, spin-polarised): 2.5 min on 4 vCPUs (AMD EPYC)."]}}